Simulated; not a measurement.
{"formula": "V6Au2CN", "space_group": "P4/mmm", "property": "Bader charges", "method": {"name": "r²SCAN, with Bader's analysis of the density", "program": "our DFT code", "known_error": "In our tests on over 100 crystals, our DFT code's and VASP's mean charges of an element differed by 0.01 e in the median, and by about 0.3 e at most, in perchlorates, where our DFT code's match a calculation with all the electrons."}, "notes": ["A Bader charge is not an oxidation state: in a salt it's usually smaller, and in an alloy it also counts how the atoms share the space.", "Our own script averages the atoms' charges, and gives any maximum of the density on a bond between two like atoms of a non-metal or metalloid to those atoms.", "Electrons between the atoms, as in an electride, count as an atom's unless the density has a maximum there.", "The values leave out spin–orbit coupling.", "The remaining notes are on the crystal's structure and ground state.", "r²SCAN can give a metal moments that are too large, or that the real one lacks, and can choose the wrong order."], "caution": "The crystal's structure or ground state is in some doubt; see the notes after the results.", "structure": {"cell": {"a": 4.004, "c": 7.997}, "sites": [["V", "2e", 0, 0.5, 0.5], ["V", "2f", 0, 0.5, 0], ["V", "2g", 0, 0, 0.251], ["Au", "2h", 0.5, 0.5, 0.2501], ["C", "1a", 0, 0, 0], ["N", "1b", 0, 0, 0.5]], "relaxed_in": "r²SCAN", "starting_structure": "a calculated one, made by putting other elements into a structure from the Materials Project or the Crystallography Open Database and relaxing it with the learned potential PET-OMat"}, "values": {"mean_charges_e": {"V": 1.23, "Au": -1.74, "C": -2.05, "N": -1.87}, "mean_basin_volumes_Å3": {"V": 9.9, "Au": 23.8, "C": 11.1, "N": 10.0}}, "ground_state": {"method": "r²SCAN", "program": "our DFT code", "energy_above_hull_meV_per_atom": 1, "magnetic_order": "antiferromagnetic"}, "notes_on_the_results": {"notes": ["The remaining notes are on the crystal's structure and ground state.", "In its magnetic order, a distortion strains the crystal by up to 0.6% and shifts atoms by up to 0.02 Å, which is averaged out in the structure that is given."]}, "run_times": {"this_property": ["Our DFT code, r²SCAN single point with Bader charges (20 atoms, 360 k-points, spin-polarised): 2.0 min on 16 vCPUs (AMD EPYC)."]}}